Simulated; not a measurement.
{"formula": "K6RaBr8", "space_group": "Fm-3m", "property": "band gap", "method": {"name": "HSE06, without phonons or spin–orbit coupling, but for the values that name the coupling", "program": "dft"}, "notes": ["The change that spin–orbit coupling makes to the gap is from HSE06 made self-consistent with it.", "Coordinates of k are in the reciprocal axes of the conventional cell.", "The remaining notes are on the crystal's structure and ground state.", "Nearly all the compounds of Ra from which the hull is built are copies of like elements' compounds, so a missing competing phase is likelier than usual."], "structure": {"cell": {"a": 13.184}, "sites": [["K", "24d", 0, 0.25, 0.25], ["Ra", "4a", 0, 0, 0], ["Br", "8c", 0.25, 0.25, 0.25], ["Br", "24e", 0.2471, 0, 0]], "relaxed_in": "r²SCAN+rVV10", "starting_structure": "a guess, made by putting other elements into another crystal's structure, with its cell estimated from like compounds, by learned potentials and a fit to DFT's volumes"}, "values": {"band_gap_eV": 5.63, "gap_type": "direct", "valence_top_at": "Γ", "conduction_bottom_at": "Γ", "least_direct_gap_eV": 5.63, "band_gap_with_spin_orbit_eV": 5.44, "least_direct_gap_with_spin_orbit_eV": 5.44}, "ground_state": {"method": "r²SCAN+rVV10", "program": "dft", "energy_above_hull_meV_per_atom": 52, "band_gap_eV": 5.0, "band_gap_with_spin_orbit_eV": 4.84, "magnetic_order": "none"}, "notes_on_the_results": {"notes": ["The valence bands are as high at a point near k = (0.4, 0.4, 0), to within 0.01 eV."], "on_the_method": {"known_error": "In our tests on ten ionic halides to which it gave 4 to 6 eV, HSE06 was 1.1 to 2.6 eV narrower than the measured band gap."}}, "run_times": {"this_property": ["HSE06 single point with band energies, 2 runs (15 atoms, 2×2×2 k-mesh): 12 s (bands at 1 k-point) and 18 s (bands at 2 k-points) on 16 vCPUs (Intel Xeon).", "HSE06+SOC single point with band energies (15 atoms, 2×2×2 k-mesh, bands at 1 k-point): 2.2 min on 32 vCPUs (AMD EPYC).", "Together these used 78 vCPU-minutes."]}}